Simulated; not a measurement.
{"formula": "Na2PbCl6", "space_group": "R-3", "property": "refractive index and optical absorption", "method": {"name": "r²SCAN+rVV10 by independent particles, moved to HSE06's gap, without excitons, local fields, phonons or spin–orbit coupling", "program": "dft", "known_error": "In our tests on 54 crystals with direct gaps over 1.2 eV, it missed the refractive index measured below the gap by 3% on average, while Abbe numbers were about a quarter too high, and absorption near the edge was often only half the measured."}, "notes": ["Local fields would lower the index and the absorption most for light polarised perpendicular to its layers. In our tests on four layered semiconductors, that index less the one within the layers was 0.2 to 0.6 too high, so a large birefringence may be half the real one, and a small one many times too small or of the wrong sign. If p, d or f levels of Pb form a band edge, spin–orbit coupling mixes them, which can brighten a weak or forbidden transition, though not one that parity forbids, and can shrink the spread between polarisations.", "The onsets share the error of HSE06's gap. In our tests on 150 semiconductors to which it gave 1 to 4 eV, HSE06 missed the measured gap by 0.3 eV on average, and was up to about 1 eV too narrow in ionic ones.", "The remaining notes are on the crystal's structure and ground state.", "The gap of a halide in r²SCAN+rVV10 is typically 25 to 35% too narrow, by our tests."], "values": {"refractive_index_at_long_wavelengths": 1.86, "electronic_permittivity": 3.44, "refractive_index_at_589_nm": 1.95, "refractive_index_at_589_nm_by_polarisation": {"across c": 1.94, "along c": 1.96}, "birefringence_at_long_wavelengths": 0.001, "birefringence_at_589_nm": 0.022, "abbe_number": 9.3, "onset_of_direct_absorption_at_1_per_μm_eV": 2.91, "onset_above_band_gap_eV": 0.01, "onset_of_direct_absorption_at_10_per_μm_eV": 3.24, "direct_absorption_at_589_nm_per_μm": 0, "efficiency_of_an_ideal_solar_cell_0.5_μm_thick_by_direct_absorption_percent": 5.5}, "structure": {"cell": {"a": 6.847, "c": 17.263}, "sites": [["Na", "6c", 0, 0, 0.3221], ["Pb", "3a", 0, 0, 0], ["Cl", "18f", 0.0213, 0.317, 0.0838]], "relaxed_in": "r²SCAN+rVV10", "starting_structure": "a calculated one, made by putting other elements into a structure from the Materials Project or the Crystallography Open Database and relaxing it with the learned potential PET-OMat"}, "ground_state": {"method": "r²SCAN+rVV10", "program": "dft", "energy_above_hull_meV_per_atom": 21, "magnetic_order": "none"}, "notes_on_the_results": {"notes": ["Every transition is moved up by 0.81 eV, which makes the least direct gap 2.91 eV, as in HSE06. That is also its band gap.", "The transition across r²SCAN+rVV10's least direct gap, at Γ, is weak: its Kane energy 2|p|²/m is 0.77 eV, as a mean over polarisations (0.00 across c and 2.3 along c). The first transition at that point whose mean Kane energy is 1 eV or more lies 2.58 eV higher.", "Some polarisation reaches 1 per μm at 2.91 eV, and at 3.08 eV all of them do, a spread of 0.17 eV. By axis, it is first reached at 3.08 eV across c and 2.91 eV along c.", "Up to 10 eV, the mean ε₂, smoothed by 0.1 eV, has peaks of 2.8 at 3.4 eV, 8.5 at 5.8 eV and 6.1 at 8.8 eV.", "Sunlight (AM1.5G) offers 2.4 mA/cm² above the band gap of 2.91 eV, of which a film 500 nm thick on a mirror, with no reflection at its front, absorbs 2.3. With only the radiative loss of a perfect absorber with that gap, a film's efficiency would be 5.5%."]}, "run_times": {"this_property": ["HSE06 single point with band energies (9 atoms, 50 k-points, bands at 2 k-points): 14 s on 16 vCPUs (AMD EPYC).", "r²SCAN+rVV10 single point with independent-particle optics (9 atoms, 4×4×4 k-mesh, 80 bands, k·p interpolation between the k-points): 54 s on 4 vCPUs (Intel Xeon).", "r²SCAN+rVV10 single point with independent-particle optics (9 atoms, 4×4×4 k-mesh, 1 k-point for the optics, 17 empty bands): 21 s on 4 vCPUs (Intel Xeon).", "Together these used 8.7 vCPU-minutes."]}}